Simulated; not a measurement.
{"material": "amorphous Ge₄₈Si₁₆S₃₆", "nominal_atomic_percent": {"Ge": 48.0, "S": 36.0, "Si": 16.0}, "how_its_cells_were_made": "A learned potential (a NEP) cooled 6 melts of about 100 atoms (starting temperature 1200 K) at 0.7 K/ps, under 0.3 GPa, and another, PET-MAD, annealed them. VASP, in r²SCAN+rVV10 without spin, then relaxed each glass's atoms and volume at 0 K. The melts were cooled under a load, which was chosen to bring six trial glasses near their measured densities. So fast a quench leaves more disorder than a real glass has, and the composition may really crystallise or unmix.", "cell": "Number 6 of 6. One cell's values scatter about the glass's.", "atoms_in_the_cell": {"Ge": 48, "S": 36, "Si": 16}, "structure": {"method": "A learned potential's quench, last relaxed in r²SCAN+rVV10 by our DFT code.", "cubic_cell_side_angstrom": 13.251, "positions_angstrom": {"Ge": [[0.41, 10.74, 5.0], [9.12, 8.55, 7.64], [6.1, 9.8, 10.32], [3.55, 12.29, 6.09], [2.08, 7.63, 6.26], [1.79, 2.56, 0.54], [1.64, 11.13, 7.26], [4.17, 11.24, 9.68], [1.58, 8.17, 12.19], [3.16, 9.15, 8.06], [7.83, 9.72, 3.21], [6.85, 13.1, 1.0], [7.74, 0.42, 3.24], [1.68, 8.81, 4.14], [10.19, 9.91, 2.47], [9.44, 6.2, 1.07], [0.47, 11.55, 9.77], [10.26, 8.8, 9.89], [7.17, 11.65, 4.67], [7.52, 10.4, 12.17], [12.61, 5.15, 3.52], [8.91, 2.94, 3.47], [9.87, 9.8, 12.12], [13.04, 8.14, 0.71], [11.34, 10.1, 4.64], [10.61, 8.33, 0.67], [4.13, 10.19, 0.81], [8.64, 5.57, 3.3], [8.05, 12.82, 11.83], [6.54, 10.64, 1.14], [5.3, 9.08, 6.71], [12.9, 3.67, 1.41], [7.13, 9.94, 8.07], [1.03, 0.13, 0.12], [10.57, 6.04, 4.71], [0.73, 7.02, 2.7], [3.79, 9.38, 3.11], [10.86, 12.17, 1.74], [4.88, 7.16, 3.05], [3.63, 6.15, 5.0], [10.45, 12.19, 12.55], [7.14, 7.41, 3.92], [11.01, 8.13, 6.03], [7.19, 12.23, 7.33], [3.98, 8.04, 12.81], [4.37, 5.9, 0.95], [4.94, 10.64, 4.86], [13.06, 7.1, 6.99]], "S": [[2.55, 2.68, 7.28], [10.29, 12.02, 5.38], [4.24, 12.8, 11.43], [6.32, 3.26, 12.54], [8.05, 6.57, 7.53], [4.96, 12.69, 7.89], [11.25, 6.79, 10.27], [7.75, 2.99, 5.67], [10.93, 1.96, 4.26], [2.23, 5.59, 1.83], [10.82, 2.69, 0.96], [9.53, 4.12, 11.32], [12.32, 9.7, 9.12], [10.23, 12.15, 9.1], [3.38, 4.22, 10.57], [7.58, 6.59, 13.04], [6.68, 5.25, 9.98], [2.14, 2.15, 2.83], [5.44, 2.07, 9.3], [1.79, 1.28, 10.02], [4.83, 7.96, 10.68], [0.55, 4.04, 5.14], [12.99, 4.0, 8.76], [5.57, 3.37, 2.91], [9.29, 1.94, 8.58], [1.5, 7.08, 10.21], [4.6, 0.44, 1.25], [1.89, 10.37, 11.28], [4.51, 1.21, 4.97], [0.81, 12.6, 3.8], [10.55, 4.6, 6.48], [0.76, 10.15, 1.34], [5.17, 5.31, 6.42], [12.61, 5.13, 12.87], [12.62, 0.8, 7.45], [11.9, 1.56, 10.81]], "Si": [[12.58, 12.93, 11.65], [2.83, 11.82, 12.75], [10.1, 0.12, 3.68], [4.16, 1.76, 2.86], [12.94, 7.59, 9.3], [3.36, 2.52, 9.25], [5.43, 3.71, 10.66], [6.46, 2.05, 4.38], [6.44, 7.03, 6.2], [7.61, 4.85, 11.83], [0.76, 2.18, 8.36], [12.62, 4.78, 6.77], [10.6, 4.49, 13.11], [11.07, 0.87, 8.97], [13.24, 12.08, 1.86], [8.38, 0.07, 9.24]]}}, "density": {"method": "The volume that VASP's r²SCAN+rVV10 gave after the learned potential's quench.", "known_error": "It was about 4% under the measured density in 32 chalcogenide glasses and films.", "g_per_cm3": 3.63}, "thermal_conductivity": {"method": "Calculated by the harmonic theory of Allen and Feldman, in r²SCAN+rVV10 without spin, by our plane-wave PAW DFT code. That relaxed the cell's atoms again at its volume, to 0.003 eV/Å, and found its force constants by perturbation theory, at 300 eV and Γ. They were interpolated to 4×4×4 wavevectors. The long-ranged forces of the Born charges are left out in this cell, where the filled and empty levels at that k-point, which may be a defect's, lie within 0.5 eV, and the levels there are smeared by 0.05 eV. A mode's diffusivity sums its couplings to the others by the heat flux, and we gave that sum's delta function a Gaussian's standard deviation of 0.65 meV, which is four spacings of the lower half of the modes. The modes have Bose–Einstein statistics, and the structure is frozen at every temperature. Anharmonicity, the long free paths of sound waves, any electrons' heat and a film's interfaces are left out.", "known_error": "It usually reads low, and it failed its check on changes. For about 35 chalcogenide glasses and films at room temperature, it gave a median of about 0.75 of the measured value, and 0.6 to 1.15 for eight in ten. Most bulk selenides read about 0.7, as did Ge₂Sb₂Te₅, the best-measured film, while one laboratory's films and two Te-rich glasses mostly read high. It followed the changes among bulk Ge–Ga–Se glasses, but among like tellurides it did worse than assuming none. Other temperatures are unchecked, and many such glasses soften or crystallise below 600 K.", "at_300_k_w_per_m_k": 0.301, "along_x_y_and_z_at_300_k_w_per_m_k": [0.379, 0.221, 0.304], "by_temperature_w_per_m_k": {"100 K": 0.246, "150 K": 0.276, "200 K": 0.29, "250 K": 0.297, "300 K": 0.301, "400 K": 0.306, "500 K": 0.308, "600 K": 0.309}}, "run_times": ["r²SCAN+rVV10 relaxation, perturbation theory and Allen–Feldman sums in our DFT code (100 atoms): 568 s on 16 vCPUs (AMD EPYC)."]}